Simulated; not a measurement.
{"formula": "HfRh8Sb2", "space_group": "Immm", "property": "electric field gradients and quadrupole couplings", "method": {"name": "r²SCAN", "program": "dft", "known_error": "In our tests on 74 crystals, 83 quadrupole couplings of various elements lay typically 10% from the measured ones, and within 25% four times in five, though small ones can be far off."}, "notes": ["The gradients are for atoms at rest. Vzz is the tensor's principal value of largest size. A coupling is the size of eQVzz/h, for the isotope's tabulated quadrupole moment Q (Stone, IAEA, INDC(NDS)-0833, 2021). A site's number counts its element's sites in the structure's order.", "Spin–orbit coupling is left out, which can move the gradients at and beside Hf and Sb. In our tests it moved some heavy elements' by next to nothing, and Bi's in Bi₂Se₃ by over half."], "caution": "Some of these results are doubtful; see the notes after them.", "structure": {"cell": {"a": 4.018, "b": 7.172, "c": 12.204}, "sites": [["Hf", "2a", 0, 0, 0], ["Rh", "4h", 0, 0.2267, 0.5], ["Rh", "4j", 0.5, 0, 0.1521], ["Rh", "8l", 0, 0.2591, 0.1683], ["Sb", "4i", 0, 0, 0.3281]], "relaxed_in": "r²SCAN", "starting_structure": "a calculated one from the Alexandria database"}, "values": {"sites": {"Hf": {"Vzz_1e21_V_per_m2": -7.2, "asymmetry": 0.2, "isotope": "177Hf", "quadrupole_coupling_size_MHz": 587, "highest_NQR_line_MHz": 125}, "Rh1": {"Vzz_1e21_V_per_m2": 0.79, "asymmetry": 0.06}, "Rh2": {"Vzz_1e21_V_per_m2": -2.95, "asymmetry": 0.31}, "Rh3": {"Vzz_1e21_V_per_m2": 2.45, "asymmetry": 0.94}, "Sb": {"Vzz_1e21_V_per_m2": 4.3, "asymmetry": 0.09, "Vzz_axis": "along c", "isotope": "121Sb", "quadrupole_coupling_size_MHz": 56.5, "highest_NQR_line_MHz": 16.9}}}, "ground_state": {"method": "r²SCAN", "program": "dft", "energy_above_hull_meV_per_atom": 55, "magnetic_order": "none"}, "notes_on_the_results": {"notes": ["By Löwdin's projections, Sb's p orbital along the axis of Vzz holds 1.08 electrons, and the two across it 1.10 each on average. These counts move charge from anions to cations, so they compare only between sites with like neighbours, and to about 0.03 electron. In our tests an imbalance of under 0.2 electron followed the gradient poorly.", "At Hf, Rh1, Rh2 and Rh3, a coarser mesh of k-points may change the gradient by up to a quarter, or by 0.04 × 10²¹ V/m² where it is small.", "Where the asymmetry is near 1, Vzz's sign and axis say little."]}, "run_times": {"this_property": ["r²SCAN single point with electric field gradients (11 atoms, 1,080 k-points): 11 s on 16 vCPUs (AMD EPYC).", "r²SCAN single point with electric field gradients (11 atoms, 480 k-points): 80 s on 4 vCPUs (Intel Xeon).", "r²SCAN single point (11 atoms, 480 k-points): 70 s on 4 vCPUs (Intel Xeon).", "Together these used 13 vCPU-minutes."]}}